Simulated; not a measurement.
{"what": "The passage of one Ti atom through monolayer 1H-MoS₂ with no defect, at 2% biaxial tension.", "series": ["Metals through monolayer 1H-MoS₂ with no defect, at 2% biaxial tension (the metal changes)", "Ti through monolayer 1H-MoS₂ with no defect, under biaxial tension (the strain changes)"], "method": "Plane-wave PAW DFT in our DFT code, with a smooth cutoff about 450 eV, Gaussian smearing of 0.01 eV, a dipole correction and a search for lower electronic states at each minimum and top. Structures, and every value that names no other method, are from r²SCAN+rVV10 on Γ alone, at its own lattice constant. The values of HSE06+rVV10, rev-vdW-DF2, RPBE are single points at those structures, and not their own minima or saddles. HSE06's rVV10 has our DFT code's own fitted damping. RPBE has no dispersion. Each value under energies includes the change that r²SCAN+rVV10 gave on a Γ-centred 3×3 k-mesh. The periodic cell is neutral, with one guest, and the sheet free-standing, with no substrate, metal film or field. Energies are static, with no zero-point or thermal terms, and with collinear spin and no spin–orbit coupling.", "search": "The learned potential PET-MAD-S 1.6 proposed the structures: it dropped the atom on up to ten spots of each face (or of one, where they're alike) and put it at 16 random places in the sheet, all within 2.5 Å of the cell's middle, and relaxed 11 ways through, of which 2 had their minima relaxed in DFT. The minima and tops given here were then relaxed in r²SCAN+rVV10, with every atom free and the cell fixed, the tops by a climbing elastic band. The atom was also dropped on any of the usual sites that those lacked in r²SCAN+rVV10 itself. The path is the lowest over all those hops, which may be joined through copies by symmetry. Hops that looked far lower than the highest weren't climbed. No path was tried on which the atom stays behind in place of one of the sheet's, so a lower route may exist. The landings and the path were chosen on the coarser k-mesh. In choosing the deepest minimum, one more within 0.15 eV of the lowest was also compared on the finer one.", "lab_check": "The barriers are unchecked, as we found no measured one for a metal's passage through a known opening. Against related measurements, mostly on supported sheets or bulk crystals, r²SCAN+rVV10 missed two of our marks. Taking a top under the free atom's energy plus 0.3 eV as passable, it gave 4 of 5 reported outcomes (3 of them inferred with DFT's help), but not the only one that was blocked, Au at bilayer silica. For K on graphene it gave a binding 46% (0.46 eV) stronger, and a height just over 7% lower, than those on graphite, against marks of 25% and 7%. It met our marks on 6 bond lengths in graphene's holes (1.2% off on average; 4 are EXAFS fits of N-doped carbon powders) and on adatoms' sites and magnetism (5 of 6 right, but not Co's site).", "known_errors": "The search can miss a lower path or minimum. A second one, with other random starts and twice the effort, moved 5 of 58 random cases' barriers by over 0.1 eV: one down by 0.4 eV (53%), and four up by 8 to 14%. Another learned potential led DFT to a barrier over 0.1 eV lower in 2 of 27 (by 4 to 5%), and to such a deeper minimum in 1 of 28 (by 7% of its binding). Cells about twice as large moved 10 barriers by 0.05 eV on average (1.5% of their mean, but 45% of the smallest), and their binding energies by up to 7%, though the cases that depend most on the k-mesh weren't among them. In 4 cases VASP, on the same structures, differed by up to 0.02 eV in the barrier (at most 8%) and up to 0.13 eV in the binding energy (29% of that one).", "definitions": "A minimum counts if the guest has pulled none of the sheet's atoms from its place, or else only where no other was found. A landing is the lowest such one that an atom dropped from that side relaxed into, which can lie within the sheet, or at which the proposed paths stopped at over 2.1 Å from the middle on that side, if the way from there has the same top. A barrier is the path's top over that landing, so it leaves out the energy to get away again afterwards. The binding energy is the free atom's and the empty sheet's, less that of the deepest minimum that counts, which needn't lie on the path. A height is over the sheet's middle plane, as that lies about the atom. The solid metal is hcp Ti.", "empty_sheet": {"cell": "Mo27S54", "unstrained_lattice_constant_A": 3.172, "faces_are_alike": true, "widest_straight_channel_radius_to_the_nuclei_A": 1.87, "cell_moment_muB": {"r²SCAN+rVV10": 0.0, "HSE06+rVV10": 0.0, "rev-vdW-DF2": 0.0, "RPBE": 0.0}, "highest_filled_and_lowest_empty_level_from_the_upper_vacuum_eV": {"r²SCAN+rVV10": [-6.02, -4.72], "HSE06+rVV10": [-6.33, -4.63]}}, "free_atom_moment_muB": {"r²SCAN+rVV10": 4.0, "HSE06+rVV10": 2.0, "rev-vdW-DF2": 3.47, "RPBE": 3.67}, "outcome": "In r²SCAN+rVV10 the cell's moment is 4 μB at the upper landing and 0 at the top, so the barrier assumes that the spin changes freely on the way.", "energies": {"barrier_from_above_eV": {"r²SCAN+rVV10": 1.2, "HSE06+rVV10": 0.96, "rev-vdW-DF2": 0.92, "RPBE": 1.16}, "binding_energy_eV": {"r²SCAN+rVV10": 2.62, "HSE06+rVV10": 2.55, "rev-vdW-DF2": 2.74, "RPBE": 2.11}, "top_over_the_free_atom_eV": {"r²SCAN+rVV10": -1.41, "HSE06+rVV10": -1.59, "rev-vdW-DF2": -1.82, "RPBE": -0.95}, "deepest_minimum_over_the_solid_metal_eV": {"r²SCAN+rVV10": 2.26}, "top_over_the_solid_metal_eV": {"r²SCAN+rVV10": 3.46}}, "agreement": {"barrier_from_above": "The 4 functionals span 0.28 eV (23% of r²SCAN+rVV10's value), and agree on the sign.", "binding_energy": "The 4 functionals span 0.63 eV (24% of r²SCAN+rVV10's value), and agree on the sign.", "top_over_the_free_atom": "The 4 functionals span 0.87 eV (62% of r²SCAN+rVV10's value), and agree on the sign."}, "rates": {"about": "log₁₀ of the passages a second of an atom at the upper landing, by Arrhenius's law with an assumed, and not calculated, attempt frequency of 10¹³ per second. It leaves out getting away on the far side, and the atom's leaving by easier ways.", "at_100_C": {"r²SCAN+rVV10": -3.2, "HSE06+rVV10": 0.0, "rev-vdW-DF2": 0.6, "RPBE": -2.7, "spread_in_decades": 3.8}, "at_400_C": {"r²SCAN+rVV10": 4.0, "HSE06+rVV10": 5.8, "rev-vdW-DF2": 6.1, "RPBE": 4.3, "spread_in_decades": 2.1}}, "landing_from_above": {"height_A": 2.95, "nearest_neighbours_A": {"S": [2.36, 2.36, 2.42], "Mo": [2.97]}, "guest_hirshfeld_moment_muB": 2.01, "guest_bader_charge_e": 1.25, "largest_move_of_a_sheet_atom_A": 0.1, "cell_moment_muB": {"r²SCAN+rVV10": 4.0, "HSE06+rVV10": 4.0, "rev-vdW-DF2": 4.0, "RPBE": 4.0}, "highest_filled_and_lowest_empty_level_from_the_upper_vacuum_eV": {"r²SCAN+rVV10": [-4.25, -4.13], "HSE06+rVV10": [-4.37, -4.03]}}, "top_of_the_path": {"height_A": 0.82, "nearest_neighbours_A": {"S": [2.22, 2.33, 2.46, 2.46], "Mo": [2.49, 2.91, 2.91]}, "guest_hirshfeld_moment_muB": 0.0, "guest_bader_charge_e": 1.53, "sheet_bonds_opened": ["Mo–S from 2.42 to 4.71 Å", "Mo–S from 2.42 to 3.43 Å"], "sheet_bonds_made": ["Mo–S from 4.04 to 2.58 Å", "Mo–S from 4.04 to 2.61 Å"], "largest_move_of_a_sheet_atom_A": 1.52, "cell_moment_muB": {"r²SCAN+rVV10": 0.0, "HSE06+rVV10": 0.0, "rev-vdW-DF2": 0.0, "RPBE": 0.0}, "highest_filled_and_lowest_empty_level_from_the_upper_vacuum_eV": {"r²SCAN+rVV10": [-5.49, -4.91], "HSE06+rVV10": [-5.82, -4.77]}, "energy_of_bending_the_sheet_alone_eV": 6.33}, "path": {"about": "From above to below, in r²SCAN+rVV10, without the finer mesh. Energies count from the landing from above, and the images' include the smearing's entropy.", "steps": [{"minimum_eV": 0.0, "height_A": 2.95, "nearest_neighbours_A": {"S": [2.36, 2.36, 2.42], "Mo": [2.97]}}, {"hop": "climbed", "top_eV": 0.4, "images_height_A": [2.95, 2.98, 3.0, 2.82, 2.56], "images_eV": [0.0, 0.19, 0.4, 0.3, 0.08], "images_cell_moment_muB": [4.0, 4.0, 4.0, 4.0, 4.0]}, {"minimum_eV": 0.08, "height_A": 2.56, "nearest_neighbours_A": {"S": [2.27, 2.27, 2.27], "Mo": [3.17, 3.17, 3.17]}}, {"hop": "climbed", "top_eV": 0.67, "images_height_A": [2.56, 2.42, 2.0, 1.47, 1.24], "images_eV": [0.08, 0.24, 0.57, 0.67, 0.64], "images_cell_moment_muB": [4.0, 2.0, 2.0, 0.0, 0.0]}, {"minimum_eV": 0.64, "height_A": 1.24, "nearest_neighbours_A": {"S": [2.21, 2.4, 2.4, 2.62], "Mo": [2.42, 2.54, 2.99]}}, {"hop": "climbed", "top_eV": 1.25, "images_height_A": [1.24, 1.18, 0.82, 0.04, 0.0], "images_eV": [0.64, 0.65, 1.25, 0.71, 0.94], "images_cell_moment_muB": [0, 0, 0, 0, 0], "its_dips_relaxed": [{"minimum_eV": 0.69, "height_A": -0.0, "nearest_neighbours_A": {"S": [2.28, 2.28, 2.77, 2.77, 2.78, 2.78], "Mo": [2.37, 2.87, 2.87, 3.34]}}]}, {"minimum_eV": 0.94, "height_A": 0.0, "nearest_neighbours_A": {"S": [2.33, 2.33, 2.53, 2.54, 2.7, 2.7], "Mo": [2.46, 2.62, 2.67]}}, {"hop": "a copy of another by symmetry", "top_eV": 1.25, "images_height_A": [-0.0, -0.04, -0.82, -1.18, -1.24], "images_eV": [0.94, 0.71, 1.25, 0.65, 0.64], "images_cell_moment_muB": [0, 0, 0, 0, 0], "its_dips_relaxed": [{"minimum_eV": 0.69, "height_A": 0.0, "nearest_neighbours_A": {"S": [2.28, 2.28, 2.77, 2.77, 2.78, 2.78], "Mo": [2.37, 2.87, 2.87, 3.34]}}]}, {"minimum_eV": 0.64, "height_A": -1.24, "nearest_neighbours_A": {"S": [2.21, 2.4, 2.4, 2.62], "Mo": [2.42, 2.54, 2.99]}}, {"hop": "a copy of another by symmetry", "top_eV": 0.67, "images_height_A": [-1.24, -1.47, -2.0, -2.42, -2.56], "images_eV": [0.64, 0.67, 0.57, 0.24, 0.08], "images_cell_moment_muB": [0.0, 0.0, 2.0, 2.0, 4.0]}, {"minimum_eV": 0.08, "height_A": -2.57, "nearest_neighbours_A": {"S": [2.27, 2.27, 2.27], "Mo": [3.17, 3.17, 3.17]}}, {"hop": "a copy of another by symmetry", "top_eV": 0.4, "images_height_A": [-2.56, -2.82, -3.0, -2.98, -2.95], "images_eV": [0.08, 0.3, 0.4, 0.19, 0.0], "images_cell_moment_muB": [4.0, 4.0, 4.0, 4.0, 4.0]}, {"minimum_eV": 0.0, "height_A": -2.95, "nearest_neighbours_A": {"S": [2.36, 2.36, 2.42], "Mo": [2.97]}}], "higher_paths_tops_eV": [1.8]}, "structures": {"about": "Cartesian positions in Å, from r²SCAN+rVV10, of the guest and of 24 of the sheet's atoms about its way.", "cell": [[14.561, 8.407, 0.0], [-14.561, 8.407, 0.0], [0.0, 0.0, 17.0]], "empty": ["Mo 3.24 1.87 0.00", "S -3.24 3.74 1.54", "S -3.24 3.74 -1.54", "Mo 0.00 1.87 0.00", "S 1.62 0.93 1.54", "S 1.62 0.93 -1.54", "Mo -1.62 4.67 0.00", "S 0.00 3.74 1.54", "S 0.00 3.74 -1.54", "Mo 1.62 4.67 0.00", "Mo 0.00 -3.74 0.00", "Mo -1.62 -0.93 0.00", "S 0.00 -1.87 1.54", "S 0.00 -1.87 -1.54", "Mo 1.62 -0.93 0.00", "S 3.24 -1.87 1.54", "S 3.24 -1.87 -1.54", "S -3.24 -1.87 1.54", "S -3.24 -1.87 -1.54", "S -4.85 0.93 1.54", "S -4.85 0.93 -1.54", "Mo -3.24 1.87 0.00", "S -1.62 0.93 1.54", "S -1.62 0.93 -1.54"], "landing_from_above": ["Ti -0.01 1.78 2.97", "Mo 3.29 1.90 -0.02", "S -3.27 3.74 1.54", "S -3.25 3.75 -1.54", "Mo 0.00 1.84 0.00", "S 1.69 0.93 1.57", "S 1.64 0.93 -1.51", "Mo -1.65 4.68 0.01", "S 0.00 3.74 1.55", "S 0.00 3.74 -1.50", "Mo 1.66 4.68 0.01", "Mo 0.00 -3.74 0.02", "Mo -1.63 -0.96 0.02", "S 0.00 -1.88 1.56", "S 0.00 -1.87 -1.52", "Mo 1.62 -0.96 0.02", "S 3.26 -1.88 1.54", "S 3.23 -1.87 -1.53", "S -3.26 -1.89 1.54", "S -3.23 -1.87 -1.53", "S -4.88 0.94 1.53", "S -4.87 0.94 -1.55", "Mo -3.28 1.89 -0.01", "S -1.70 0.91 1.58", "S -1.64 0.93 -1.51"], "top_of_the_path": ["Ti -0.58 1.53 0.95", "Mo 3.56 1.62 -0.15", "S -3.26 3.81 1.63", "S -3.27 3.63 -1.42", "Mo 1.30 2.62 -0.27", "S 1.74 0.89 1.48", "S 1.83 0.77 -1.70", "Mo -1.68 4.73 -0.01", "S 0.02 3.86 1.48", "S -0.03 4.00 -1.70", "Mo 1.57 5.08 -0.15", "Mo -0.03 -3.74 0.05", "Mo -1.72 -1.05 0.25", "S 0.05 -1.93 1.63", "S -0.11 -1.84 -1.42", "Mo 1.64 -1.02 -0.01", "S 3.29 -1.90 1.52", "S 3.25 -1.93 -1.55", "S -3.40 -2.02 1.65", "S -3.26 -1.86 -1.42", "S -5.07 0.87 1.65", "S -4.86 0.91 -1.42", "Mo -3.39 1.84 0.25", "S -2.19 0.60 2.17", "S -1.59 0.95 -1.07"]}, "run_times": ["relaxation with r²SCAN+rVV10 in our DFT code (3 atoms): 6 s on 8 vCPUs (AMD EPYC).", "starting structures, relaxed by the learned potential PET-MAD-S 1.6 (81 atoms): 57 s on 4 vCPUs (AMD EPYC).", "r²SCAN+rVV10 relaxations in our DFT code, with searches for lower electronic states, 14 runs (81 to 82 atoms): 123 to 1,630 s each on 16 vCPUs (AMD EPYC, Intel Xeon).", "a search for resting places and paths, by the learned potential PET-MAD-S 1.6 (82 atoms): 708 s on 8 vCPUs (Intel Xeon).", "r²SCAN+rVV10 climbing elastic band in our DFT code, with a search for lower electronic states at its top, 6 runs (82 atoms): 557 to 1,919 s each on 16 vCPUs (AMD EPYC, Intel Xeon).", "single points in our DFT code, with searches for lower electronic states, by r²SCAN+rVV10, rev-vdW-DF2, RPBE, 5 runs (1 to 82 atoms): 459 to 2,795 s each on 16 vCPUs (AMD EPYC, AMD EPYC 9755, Intel Xeon).", "HSE06+rVV10 single point in our DFT code, started from r²SCAN+rVV10's, with searches for lower electronic states, 3 runs (1 to 82 atoms): 15 to 75 s each on one H100.", "single points in our DFT code, with searches for lower electronic states, by r²SCAN+rVV10 (81 atoms): 262 s on 16 vCPUs (AMD EPYC).", "r²SCAN+rVV10 single points of the free atom in our DFT code, from 2 starts of its spin, with searches for lower electronic states (1 atoms): 104 s on 8 vCPUs (AMD EPYC).", "rev-vdW-DF2 single points of the free atom in our DFT code, from 2 starts of its spin, with searches for lower electronic states (1 atoms): 72 s on 8 vCPUs (AMD EPYC).", "RPBE single points of the free atom in our DFT code, from 2 starts of its spin, with searches for lower electronic states (1 atoms): 42 s on 8 vCPUs (AMD EPYC).", "HSE06+rVV10 single points of the free atom in our DFT code, from 2 starts of its spin, with searches for lower electronic states (1 atoms): 213 s on 8 vCPUs (AMD EPYC).", "HSE06+rVV10 single point in our DFT code, started from r²SCAN+rVV10's, with searches for lower electronic states (81 atoms): 37 s on one H200.", "r²SCAN+rVV10 relaxation of the solid metal in our DFT code (2 atoms): 10 s on 8 vCPUs (AMD EPYC)."]}